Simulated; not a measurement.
{"formula": "Sr3Au4In2", "space_group": "C2/m", "property": "Bader charges", "method": {"name": "r²SCAN, with Bader's analysis of the density", "program": "our DFT code", "known_error": "In our tests on over 100 crystals, our DFT code's and VASP's mean charges of an element differed by 0.01 e in the median, and by about 0.3 e at most, in perchlorates, where our DFT code's match a calculation with all the electrons."}, "notes": ["Sites are numbered by element in the order of the structure's list, and are given only where an element's atoms differ by 0.05 e or more.", "A Bader charge is not an oxidation state: in a salt it's usually smaller, and in an alloy it also counts how the atoms share the space.", "Our own script averages the atoms' charges, and gives any maximum of the density on a bond between two like atoms of a non-metal or metalloid to those atoms.", "Electrons between the atoms, as in an electride, count as an atom's unless the density has a maximum there.", "The values leave out spin–orbit coupling."], "values": {"mean_charges_e": {"Sr": 1.42, "Au": -1.13, "In": 0.13}, "charges_of_unlike_sites_e": {"Sr1": 1.46, "Sr2": 1.4, "Au1": -1.19, "Au2": -1.06}, "mean_basin_volumes_Å3": {"Sr": 19.8, "Au": 32.1, "In": 25.8}}, "structure": {"cell": {"a": 12.06, "b": 4.644, "c": 9.351, "beta": 113.93}, "sites": [["Sr", "2a", 0, 0, 0], ["Sr", "4i", 0.3677, 0, 0.3027], ["Au", "4i", 0.0849, 0, 0.4232], ["Au", "4i", 0.2804, 0, 0.932], ["In", "4i", 0.335, 0, 0.6656]], "relaxed_in": "r²SCAN", "starting_structure": "a calculated one from the Alexandria database"}, "ground_state": {"method": "r²SCAN", "program": "our DFT code", "energy_above_hull_meV_per_atom": 22, "magnetic_order": "none"}, "run_times": {"this_property": ["Our DFT code, r²SCAN single point with Bader charges (9 atoms, 432 k-points): 18 s on 16 vCPUs (AMD EPYC)."]}}